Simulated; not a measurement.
{"formula": "PtCd2Ga", "space_group": "P6_3/mmc", "property": "optical response and colour of a metal", "method": {"name": "r²SCAN", "program": "dft", "known_error": "In our tests on 21 metals, its reflectance near 633 nm missed the measured one by 4 percentage points in the median, but by 19 to 28 in copper, TiN and AuAl₂, and in an earlier test by 38 in VN."}, "notes": ["The spectrum is that of independent particles, without local fields or spin–orbit coupling. The free electrons' damping isn't calculated, but taken as 0.1 eV. The transitions between bands are smeared by 0.1 eV, and their lifetimes, which would smooth peaks and dips, are left out.", "A reflectance is a flat surface's at normal incidence, and the colour is that of its mirror reflection in daylight. They and ε are means over polarisations. The film is free-standing and has that mean ε, and the sunlight is AM1.5G. The sphere is far smaller than the wavelength, and a value for a range is a mean over photon energy.", "The lowest plasmon is taken as the first energy at which ε₁ rises through zero with an ε₂ under 2, or under 5 if that zero is sharp. The strongest peak of energy loss can lie far higher. Over 8 eV ε₁ often grazes zero, so the plasmon can be many eV wide, and another zero could have counted. Its energy hasn't been tested against measurement."], "values": {"unscreened_plasma_energy_of_free_electrons_eV": 5.97, "least_unscreened_plasma_energy_over_polarisations_eV": 2.99, "polarisation_of_plasmon_and_onset": "across c", "lowest_plasmon_eV": 12.12, "interband_onset_eV": null, "reflectance_percent": {"450 nm": 60, "550 nm": 58, "633 nm": 58, "650 nm": 58}, "permittivity_at_633_nm": {"ε1": 4.5, "ε2": 24}, "interband_ε2": {"0.5 eV": 16, "0.75 eV": 18, "1 eV": 8.8, "1.25 eV": 5.9, "1.5 eV": 12, "2 eV": 24, "3 eV": 16, "5 eV": 5.2}, "colour_CIELAB": {"L*": 81, "a*": 0, "b*": -1, "C*": 1}, "sunlight_absorbed_by_an_opaque_piece_percent": 39, "daylight_through_a_10_nm_film_percent": 17, "width_of_hyperbolic_range_eV": 0.44, "absorption_of_a_small_sphere_in_water_um2_per_um3": {"400 to 700 nm": 13, "700 to 1350 nm": 4.5}, "mean_interband_ε2_from_800_to_2500_nm": 12}, "structure": {"cell": {"a": 4.386, "c": 8.903}, "sites": [["Pt", "2c", "1/3", "2/3", 0.25], ["Cd", "4f", "1/3", "2/3", 0.5765], ["Ga", "2b", 0, 0, 0.25]], "relaxed_in": "r²SCAN", "starting_structure": "a calculated one from the Alexandria database"}, "ground_state": {"method": "r²SCAN", "program": "dft", "energy_above_hull_meV_per_atom": 0, "magnetic_order": "none"}, "notes_on_the_results": {"notes": ["The free electrons' plasma energy is 5.97 eV (7.0 across c and 3.0 along c). The plasmon is given for light polarised across c, where the crystal conducts best. That polarisation's ε₁ first rises through zero at 1.50 eV, but with an ε₂ of 17 that is too damped to count as a plasmon. The lowest zero that is sharp, or has little loss, is the plasmon at 12.12 eV.", "Up to 8 eV, the mean ε₂ of the transitions between bands has a local peak of 25 at 2.2 eV. For light polarised across c, the ε₂ of the transitions between bands is already over 1 at 0.3 eV, the lowest energy that is looked at, so no onset is given. A clear window, in which it stays under 1 just above the plasmon, is looked for only where the plasmon lies under 5 eV.", "At 633 nm, by axis, ε is −4.6 + 20i across c and 23 + 33i along c.", "Between 0.5 and 5 eV, a small sphere of it in water absorbs with its most prominent peak at 1.36 eV, where its cross-section for each volume is 7.7 μm² per μm³ and ε is −5.9 + 13i for the polarisation that absorbs most. By 5 eV that cross-section has risen further, to 88. The sphere's plasmon needs ε₁ near −3.5 and a small ε₂.", "From 0.85 eV to 1.29 eV the crystal is hyperbolic: ε₁ is negative for one polarisation and positive for another, and in both larger in size than ε₂. The loss matters least at 0.96 eV, where ε is −43 + 18i across c and 11 + 4.5i along c. Its lower end is set by the positive ε₁, and just beyond it ε is 7.0 + 7.6i along c. Its upper end is set by the negative ε₁, and just beyond it ε is −10 + 11i across c."]}, "run_times": {"this_property": ["r²SCAN single point with independent-particle optics (8 atoms, 500 k-points, 126 bands, k·p interpolation between the k-points): 46 s on 4 vCPUs (Intel Xeon)."]}}